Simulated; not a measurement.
{"material": "amorphous SiO₂/largely crystalline HfO₂ with an oxide layer of 75% Mo and 25% Sc", "family": "dipole layers between amorphous silica and largely crystalline hafnia", "design": {"dopant": "Sc", "codopant": "Mo", "share": 75}, "added_cations_1e14_per_cm2": {"Mo": 5.44, "Sc": 1.81}, "method": "Learned potentials made this structure. NEP89 quenched the two films, and PET-MAD relaxed them, and then, with every mass set to 25 u, melted the middle of the stack at 5000 K, held it at 3200 K for 4.5 ps, cooled it to 1400 K in 9 ps and then to 100 K, and relaxed it. r²SCAN at 500 eV (PAW, Γ point, dipole correction) then relaxed it for up to 12 steps, towards 0.12 eV/Å. Atoms tagged 0 stayed where the potentials put them, and those tagged 2 moved as one body. The undoped stacks' and crystalline oxides' values were calculated beforehand in the DFT code, with the same PAW files. A threshold shift is the vacuum step of a blank, which is the same stack with a layer of HfO₂, less this stack's.", "check_against_measurements": "This method missed its check: for six elements, differences between mean shifts were 0.32 V off, where 0.25 was allowed and predicting no change gives 0.44. That supports a large change's direction, and not its size. The other quantities are unchecked. No measured shift was compared for Mo. Measured with Sc alone, in other stacks: −0.05 V for a whole film of its oxide, with fixed charge taken out (Adachi et al., ECS Transactions 11(4), 157, 2007).", "limits": "There is no silicon channel, gate metal or fixed charge, and the layer was put at the interface by hand. The potentials have no explicit long-range electrostatics. PET-MAD's energies favour large dipoles more than r²SCAN's do, so it probably exaggerates differences between layers. The slab's free faces can set its gap. The melt's height is fixed by an assumed volume for each oxide, which the added thickness mostly repeats.", "note": "This is one small glass. Its step scatters from glass to glass by 0.6 to 1.2 V, depending on the layer, so only the mean of many is a prediction. A state's shares are as the DFT code divides it among the atoms, and another division would give other shares.", "zero_of_the_shifts": "The blank only adds HfO₂ to HfO₂, which should shift nothing, yet its vacuum step lies 0.26 ± 0.05 V from that of the stack with no layer, for an unknown cause. So the zero of these shifts is unsure by about that much, and those from the blank were mostly more negative than the measured ones. This layer's mean shift is negative from the blank and positive from the stack with no layer, so the calculation doesn't show which way it moves a threshold.", "threshold_shift_of_all_cells_V": {"mean": -0.142, "standard_error": 0.07, "cells": 127, "mean_from_the_stack_with_no_layer": 0.121}, "r2SCAN": {"vacuum_step_hafnia_less_silica_eV": -2.473, "slab_gap_eV": 1.239, "highest_filled_state_shares": {"O": 0.94, "Si": 0.03, "Hf": 0.01, "Mo": 0.0, "Sc": 0.02}, "lowest_empty_state_shares": {"O": 0.38, "Si": 0.0, "Hf": 0.03, "Mo": 0.59, "Sc": 0.0}, "threshold_shift_V": 1.589, "largest_force_left_eV_per_angstrom": 0.197, "dopants": {"Mo": {"effective_coordination_number": 4.15, "oxygen_bond_angstrom": 1.802, "share_of_its_oxygens_on_Si": 0.0, "share_of_its_oxygens_on_Hf": 0.68}, "Sc": {"effective_coordination_number": 4.62, "oxygen_bond_angstrom": 2.077, "share_of_its_oxygens_on_Si": 0.09, "share_of_its_oxygens_on_Hf": 0.73}}, "Si_O_Si_bridges": 47, "oxygens_on_one_Si": 2, "O_O_bonds": 0}, "structure_from_the_learned_potentials": {"cell_angstrom": [10.5, 10.5, 30.0], "elements": "O Si O O O O Si O O O Si O O Si O O Si Si Si O O Si O O O Si Si O Si O O O Si O O Si Si O O Si O Si O Si O O O O Si Si O O Si O O Si O O Si O O O O O O O Si O O O Si O O O Hf O O O O O Hf O O Hf O O Hf O O O Hf O O O Hf O O O Hf O Hf O O O O O O O O O O O Hf O O Hf Hf Hf O O Hf O O Hf Hf Hf Hf Hf Hf Hf O O O Hf Hf Hf O O O O O O Hf O O Mo O O O O O O O O O Sc Sc O O Mo O Mo O O Mo O O O Mo Mo O O O", "tags": "01001000101100110111010010110011010010011000100000010010000101110110111111221222111211221221211221211122211212222211212222212122211111112111121211111111111111111111111111111", "positions_angstrom": [[7.891, 5.193, 6.227], [9.249, 2.04, 10.492], [6.822, 0.282, 7.957], [1.609, 0.13, 7.908], [2.006, 1.474, 10.12], [0.536, 1.276, 5.786], [8.693, 3.921, 6.892], [8.406, 7.182, 7.929], [3.429, 8.842, 11.904], [0.491, 7.145, 7.821], [8.895, 4.76, 9.971], [7.844, 1.871, 9.722], [2.058, 3.404, 5.278], [9.74, 7.282, 8.867], [9.712, 6.146, 10.007], [7.11, 8.916, 9.789], [4.563, 2.6, 8.166], [2.49, 7.601, 11.378], [3.454, 4.837, 11.364], [7.394, 4.953, 10.482], [5.439, 8.671, 7.661], [10.198, 8.814, 11.285], [3.94, 5.146, 5.139], [1.858, 6.798, 5.548], [3.137, 5.016, 9.76], [4.308, 0.776, 5.837], [6.09, 5.826, 10.802], [0.898, 7.735, 11.634], [6.03, 9.64, 8.811], [7.02, 7.79, 5.754], [6.029, 9.613, 12.056], [3.965, 0.911, 11.835], [7.302, 1.797, 8.223], [9.965, 8.68, 9.667], [4.41, 7.724, 5.393], [0.564, 7.515, 6.225], [7.13, 8.587, 11.39], [9.622, 7.086, 5.597], [4.414, 2.258, 5.089], [3.264, 2.053, 10.921], [0.298, 10.116, 11.98], [1.221, 1.483, 8.71], [6.127, 2.892, 8.264], [3.434, 6.524, 5.875], [5.06, 4.883, 11.611], [3.928, 3.719, 7.212], [5.436, 10.142, 5.48], [4.317, 1.161, 7.429], [8.194, 6.815, 6.348], [3.628, 3.622, 5.623], [8.135, 2.38, 6.939], [2.855, 6.167, 12.085], [0.884, 2.815, 6.207], [3.536, 6.479, 7.485], [10.209, 1.436, 9.304], [1.424, 10.497, 6.286], [8.848, 4.271, 8.452], [2.868, 0.084, 5.549], [5.616, 8.594, 6.044], [9.682, 3.605, 10.755], [0.703, 9.109, 5.967], [6.546, 7.104, 11.671], [2.914, 3.376, 11.81], [4.798, 10.033, 9.802], [10.112, 3.799, 6.118], [4.204, 2.547, 9.714], [3.726, 6.367, 9.062], [1.507, 2.741, 7.723], [5.315, 6.376, 9.463], [8.672, 8.6, 11.912], [4.548, 9.944, 11.427], [2.888, 7.552, 9.791], [5.043, 0.226, 19.454], [10.036, 8.742, 20.951], [10.109, 0.642, 23.382], [8.361, 10.026, 23.095], [3.122, 0.793, 21.019], [6.609, 9.704, 24.907], [8.36, 7.302, 22.903], [8.356, 2.053, 22.896], [8.229, 7.724, 20.81], [1.056, 3.933, 19.406], [0.849, 1.395, 19.09], [4.858, 8.557, 24.484], [6.653, 6.232, 21.326], [3.184, 3.372, 20.945], [1.358, 8.558, 24.488], [1.357, 4.78, 23.098], [6.654, 0.95, 21.234], [4.858, 10.027, 23.092], [8.358, 3.304, 24.482], [4.618, 3.138, 18.948], [8.359, 4.778, 23.095], [8.234, 9.108, 16.549], [4.828, 7.299, 20.813], [3.109, 2.011, 24.851], [3.113, 7.262, 24.86], [10.185, 6.214, 21.153], [6.608, 5.891, 23.386], [6.37, 8.639, 20.535], [10.212, 5.559, 19.108], [4.969, 5.774, 19.46], [4.856, 4.779, 23.096], [6.605, 7.263, 24.855], [6.607, 2.012, 24.849], [3.073, 6.114, 21.246], [1.468, 9.318, 19.561], [4.854, 7.304, 22.9], [4.027, 8.339, 19.077], [4.856, 2.053, 22.895], [10.105, 2.01, 24.854], [1.358, 10.028, 23.095], [3.108, 0.642, 23.38], [1.355, 7.306, 22.905], [6.732, 0.518, 17.377], [8.215, 2.192, 20.829], [8.36, 8.556, 24.486], [8.918, 2.134, 13.845], [3.107, 9.704, 24.908], [1.355, 2.055, 22.898], [4.857, 3.304, 24.481], [10.11, 9.703, 24.911], [10.106, 7.261, 24.864], [3.044, 4.81, 19.488], [10.108, 5.894, 23.389], [4.881, 2.096, 20.662], [1.356, 3.306, 24.484], [6.61, 0.64, 23.38], [3.107, 5.894, 23.388], [10.097, 10.323, 19.569], [3.182, 8.701, 21.275], [6.04, 8.469, 17.812], [6.51, 3.416, 20.884], [7.98, 4.362, 15.978], [9.904, 2.688, 17.955], [6.849, 4.915, 19.607], [6.607, 4.452, 24.909], [8.241, 6.4, 19.305], [6.848, 1.734, 14.655], [10.039, 1.067, 21.262], [8.911, 3.846, 19.8], [10.107, 4.451, 24.911], [1.347, 7.61, 20.864], [3.106, 4.452, 24.911], [6.023, 9.652, 14.951], [3.276, 9.806, 19.663], [10.441, 8.353, 14.986], [0.068, 10.236, 17.374], [6.784, 4.015, 17.836], [8.368, 6.398, 15.764], [1.596, 6.412, 19.257], [8.914, 1.535, 11.965], [0.252, 1.665, 14.12], [8.709, 1.336, 19.054], [1.124, 2.334, 16.735], [0.315, 10.266, 13.916], [1.464, 2.333, 20.757], [10.188, 7.301, 17.749], [9.627, 4.614, 17.393], [1.543, 0.62, 16.892], [8.532, 4.038, 14.16], [7.192, 0.222, 15.482], [5.879, 4.47, 15.677], [1.938, 10.438, 15.348], [6.577, 9.759, 18.7], [4.381, 2.269, 16.364], [8.302, 9.282, 19.247], [8.744, 0.044, 14.486], [9.358, 7.798, 16.248], [4.891, 3.738, 17.016], [3.441, 4.757, 17.387], [8.786, 2.431, 16.338], [2.954, 0.191, 17.964]]}, "structure_after_r2SCAN": {"cell_angstrom": [10.5, 10.5, 30.0], "elements": "O Si O O O O Si O O O Si O O Si O O Si Si Si O O Si O O O Si Si O Si O O O Si O O Si Si O O Si O Si O Si O O O O Si Si O O Si O O Si O O Si O O O O O O O Si O O O Si O O O Hf O O O O O Hf O O Hf O O Hf O O O Hf O O O Hf O O O Hf O Hf O O O O O O O O O O O Hf O O Hf Hf Hf O O Hf O O Hf Hf Hf Hf Hf Hf Hf O O O Hf Hf Hf O O O O O O Hf O O Mo O O O O O O O O O Sc Sc O O Mo O Mo O O Mo O O O Mo Mo O O O", "tags": "01001000101100110111010010110011010010011000100000010010000101110110111111221222111211221221211221211122211212222211212222212122211111112111121211111111111111111111111111111", "positions_angstrom": [[7.891, 5.193, 6.227], [9.288, 2.026, 10.428], [6.822, 0.282, 7.957], [1.609, 0.13, 7.908], [1.95, 1.571, 10.145], [0.536, 1.276, 5.786], [8.693, 3.921, 6.892], [8.406, 7.182, 7.929], [3.286, 8.925, 11.966], [0.491, 7.145, 7.821], [8.9, 4.763, 9.962], [7.837, 1.856, 9.744], [2.058, 3.404, 5.278], [9.74, 7.282, 8.867], [9.718, 6.146, 10.007], [7.11, 8.965, 9.816], [4.563, 2.6, 8.166], [2.437, 7.59, 11.378], [3.512, 4.883, 11.377], [7.397, 4.962, 10.464], [5.439, 8.671, 7.661], [10.228, 8.847, 11.249], [3.94, 5.146, 5.139], [1.858, 6.798, 5.548], [3.193, 5.052, 9.776], [4.308, 0.776, 5.837], [6.139, 5.886, 10.805], [0.844, 7.669, 11.64], [6.03, 9.64, 8.811], [7.02, 7.79, 5.754], [5.961, 9.592, 12.074], [3.878, 0.888, 11.837], [7.302, 1.797, 8.223], [9.944, 8.68, 9.651], [4.41, 7.724, 5.393], [0.564, 7.515, 6.225], [7.159, 8.653, 11.414], [9.622, 7.086, 5.597], [4.414, 2.258, 5.089], [3.238, 2.097, 10.931], [0.57, 10.102, 11.72], [1.221, 1.483, 8.71], [6.127, 2.892, 8.264], [3.434, 6.524, 5.875], [5.108, 4.968, 11.645], [3.928, 3.719, 7.212], [5.436, 10.142, 5.48], [4.317, 1.161, 7.429], [8.194, 6.815, 6.348], [3.628, 3.622, 5.623], [8.135, 2.38, 6.939], [2.88, 6.199, 12.103], [0.884, 2.815, 6.207], [3.536, 6.479, 7.485], [10.184, 1.44, 9.199], [1.424, 10.497, 6.286], [8.848, 4.271, 8.452], [2.868, 0.084, 5.549], [5.616, 8.594, 6.044], [9.68, 3.594, 10.732], [0.703, 9.109, 5.967], [6.664, 7.136, 11.679], [2.986, 3.427, 11.828], [4.766, 10.004, 9.799], [10.112, 3.799, 6.118], [4.209, 2.517, 9.723], [3.752, 6.406, 9.06], [1.507, 2.741, 7.723], [5.334, 6.457, 9.493], [8.708, 8.78, 11.918], [4.512, 9.944, 11.408], [2.908, 7.586, 9.818], [6.566, 0.196, 19.222], [11.584, 8.801, 20.738], [11.631, 0.706, 23.123], [9.884, 10.09, 22.836], [4.612, 0.83, 20.715], [8.132, 9.768, 24.648], [9.882, 7.366, 22.644], [9.879, 2.116, 22.637], [9.813, 7.718, 20.554], [2.59, 3.98, 19.197], [2.331, 1.438, 18.781], [6.381, 8.62, 24.225], [8.19, 6.274, 21.062], [4.71, 3.398, 20.705], [2.88, 8.622, 24.229], [2.88, 4.843, 22.839], [8.167, 0.983, 20.995], [6.38, 10.091, 22.834], [9.88, 3.367, 24.223], [6.092, 3.111, 18.672], [9.882, 4.841, 22.836], [9.695, 9.064, 16.382], [6.352, 7.34, 20.545], [4.632, 2.075, 24.592], [4.636, 7.326, 24.601], [11.666, 6.284, 20.878], [8.131, 5.955, 23.128], [7.909, 8.674, 20.289], [11.74, 5.565, 18.817], [6.486, 5.792, 19.23], [6.379, 4.843, 22.837], [8.128, 7.327, 24.596], [8.13, 2.075, 24.59], [4.602, 6.172, 20.995], [2.988, 9.344, 19.291], [6.377, 7.367, 22.641], [5.536, 8.357, 18.797], [6.379, 2.116, 22.636], [11.627, 2.074, 24.595], [2.88, 10.092, 22.836], [4.63, 0.706, 23.122], [2.878, 7.369, 22.646], [8.086, 0.407, 17.152], [9.727, 2.208, 20.559], [9.882, 8.619, 24.227], [10.048, 2.068, 13.584], [4.63, 9.768, 24.649], [2.877, 2.119, 22.639], [6.379, 3.367, 24.222], [11.632, 9.766, 24.652], [11.628, 7.324, 24.605], [4.55, 4.848, 19.264], [11.63, 5.957, 23.13], [6.394, 2.113, 20.393], [2.879, 3.37, 24.225], [8.133, 0.704, 23.121], [4.63, 5.958, 23.129], [11.632, 10.345, 19.312], [4.722, 8.76, 20.988], [7.645, 8.274, 17.635], [8.013, 3.432, 20.59], [9.384, 4.411, 15.72], [11.305, 2.669, 17.629], [8.378, 4.943, 19.343], [8.13, 4.516, 24.65], [9.78, 6.412, 19.035], [8.071, 1.577, 14.535], [11.571, 1.12, 20.995], [10.407, 3.853, 19.536], [11.63, 4.515, 24.652], [2.883, 7.674, 20.598], [4.629, 4.516, 24.652], [7.494, 9.396, 14.672], [4.812, 9.855, 19.35], [11.881, 8.412, 14.683], [1.563, 10.176, 17.131], [8.22, 4.058, 17.581], [9.902, 6.404, 15.456], [3.114, 6.454, 19.018], [9.25, 1.436, 11.897], [1.43, 1.65, 13.408], [10.177, 1.309, 18.798], [2.452, 2.288, 16.366], [1.646, 10.263, 13.331], [2.97, 2.36, 20.472], [11.742, 7.27, 17.428], [11.1, 4.606, 17.134], [2.979, 0.606, 16.577], [9.779, 3.985, 13.903], [8.558, 0.056, 15.248], [7.284, 4.48, 15.432], [3.267, 10.503, 14.998], [8.139, 9.634, 18.446], [5.718, 2.332, 16.092], [9.873, 9.237, 19.003], [10.152, 0.026, 14.356], [10.866, 7.809, 15.971], [6.303, 3.759, 16.775], [4.896, 4.818, 17.168], [10.134, 2.451, 16.073], [4.436, 0.163, 17.655]]}, "run_times": ["melt and quench of 2 cells with the learned potential PET-MAD, 64 runs (173 atoms): 3,276 to 6,754 s each on 4 vCPUs (AMD EPYC).", "r²SCAN relaxation, 128 runs (173 atoms): 110 to 1,056 s each on 16 vCPUs (AMD EPYC, Intel Xeon).", "HSE06 single point, 4 runs (173 atoms): 512 to 878 s each on 16 vCPUs (AMD EPYC, Intel Xeon)."]}